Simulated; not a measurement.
{"formula": "C4H5N3", "space_group": "C2/c", "property": "refractive index and optical absorption", "method": {"name": "r²SCAN+rVV10 by independent particles, moved to HSE06's gap, without excitons, local fields, phonons or spin–orbit coupling", "program": "dft", "known_error": "In our tests on three crystals of molecules or rare-gas atoms the refractive index was 6 to 9% too high, partly because their relaxed cells are denser than the measured ones."}, "notes": ["Local fields, which are strong in a molecule or a molecular ion, would lower the index most along its bonds, and can halve the birefringence.", "The onsets rest on HSE06's gap, which is too narrow in such crystals, and leave out excitons, which lower a real edge and so take back much of that error, or reverse it. In our two tests, that gap lay 0.3 and 0.4 eV above the measured edge of absorption.", "The remaining notes are on the crystal's structure and ground state.", "In a crystal of molecules, the gap in r²SCAN+rVV10 was typically 35 to 45% narrower than by G₀W₀ in our tests."], "caution": "The crystal's structure or ground state is in some doubt; see the notes after the results.", "values": {"refractive_index_at_long_wavelengths": 1.84, "electronic_permittivity": 3.4, "refractive_index_at_589_nm": 1.92, "refractive_index_at_589_nm_by_polarisation": {"at 41° from c": 1.55, "at 11° from a": 1.98, "along b": 2.17}, "birefringence_at_long_wavelengths": 0.549, "birefringence_at_589_nm": 0.629, "abbe_number": 15, "onset_of_direct_absorption_at_1_per_μm_eV": 3.85, "onset_above_band_gap_eV": 0.16, "onset_of_direct_absorption_at_10_per_μm_eV": 3.9, "direct_absorption_at_589_nm_per_μm": 0, "efficiency_of_an_ideal_solar_cell_0.5_μm_thick_by_direct_absorption_percent": 0.2}, "structure": {"cell": {"a": 7.455, "b": 10.02, "c": 6.499, "beta": 119.75}, "sites": [["C", "4e", 0, 0.0989, 0.25], ["C", "4e", 0, 0.3688, 0.25], ["C", "8f", 0.1382, 0.2928, 0.2089], ["H", "4e", 0, -0.0093, 0.25], ["H", "8f", 0.1162, 0.4455, 0.7461], ["H", "8f", 0.2503, 0.3422, 0.1739], ["N", "4e", 0, 0.503, 0.25], ["N", "8f", 0.1383, 0.1602, 0.2098]], "relaxed_in": "r²SCAN+rVV10", "starting_structure": "a measured one from the Crystallography Open Database"}, "ground_state": {"method": "r²SCAN+rVV10", "program": "dft", "energy_above_hull_meV_per_atom": 179, "magnetic_order": "none"}, "notes_on_the_results": {"notes": ["Every transition is moved up by 0.86 eV, which makes the least direct gap 3.85 eV, as in HSE06. The band gap in HSE06 is 3.69 eV, and without phonons nothing is absorbed between the two.", "The transition across r²SCAN+rVV10's least direct gap, at Γ, is weak: its Kane energy 2|p|²/m is 0.09 eV, as a mean over polarisations. The first transition at that point whose mean Kane energy is 1 eV or more lies 1.03 eV higher. But absorption is strong just above that gap, so the transition across the least direct gap doesn't describe the edge.", "The polarisations' onsets lie close together: their spread, from where one reaches 1 per μm to where all do, is 0.02 eV.", "Up to 11 eV, the mean ε₂, smoothed by 0.1 eV, has 5 peaks, of which the lowest in energy and the most prominent are 5.5 at 4.1 eV, 9.7 at 5.2 eV, 5.7 at 7.0 eV and 3.6 at 7.9 eV.", "The remaining notes are on the crystal's structure and ground state.", "Its volume ends 8% smaller than in the measured structure from which it began. The calculation leaves out thermal and zero-point expansion.", "Learned potentials relaxed some other structures of this formula and put them higher, and DFT didn't calculate them, so one may still be lower."]}, "run_times": {"this_property": ["HSE06 single point with band energies (24 atoms, 45 k-points, bands at 7 k-points): 13 s on 16 vCPUs (AMD EPYC).", "r²SCAN+rVV10 single point with independent-particle optics (24 atoms, 84 k-points, 91 bands, k·p interpolation between the k-points): 14 s on 16 vCPUs (AMD EPYC).", "r²SCAN+rVV10 single point with independent-particle optics (24 atoms, 84 k-points, 1 k-point for the optics, 34 empty bands): 9 s on 16 vCPUs (AMD EPYC).", "Together these used 9.6 vCPU-minutes."]}}